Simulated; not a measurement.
{"formula": "TiCuZnIn", "space_group": "Pmmm", "property": "relaxed structure and formation energy", "method": {"name": "r²SCAN", "program": "dft", "known_error": "On alloys and other crystals with few anions or none in our tests, it missed measured formation enthalpies by 0.05 eV per atom and volumes by 1.5% on average. Its competing phases and elements may have used any of our builds. Put on one zero, their energies agreed within 0.13 meV per atom in nine of ten, but about one magnetic run in fifty ended in another state."}, "notes": ["A learned potential took the relaxation's first steps, and DFT finished it. No distortion of lower symmetry was looked for, except any that an order of spins or orbitals brings, so the crystal may be unstable against one.", "The hull is built from a list of measured and predicted phases of these elements, in the same method. Most of those were relaxed by a learned potential and then loosely by DFT, which in a few left the potential's cell as it was.", "In our tests the cohesive energies of 22 transition metals missed by 0.4 eV per atom on average, and a compound carries its elements' errors in proportion.", "The states at the Fermi level are averaged over about 0.1 eV.", "Our list of phases has no other structure of this formula, so none was compared."], "caution": "Some of these results are doubtful; see the notes after them.", "values": {"formation_energy_eV_per_atom": -0.129, "energy_above_hull_meV_per_atom": 90, "cohesive_energy_eV_per_atom": 3.24, "band_gap_eV": 0.0, "states_at_fermi_level_per_eV_per_atom": 0.39, "unenhanced_sommerfeld_coefficient_mJ_per_K2_per_mol_of_atoms": 0.93, "density_g_per_cm3": 7.57, "volume_Å3_per_atom": 16.0, "magnetic_order": "antiferromagnetic", "kind_of_order_is_decided_in_this_method": true, "net_moment_μB_per_formula_unit": 0.0, "dimensions_of_bonding": 3, "is_polar": false, "nearest_neighbours_Å": {"Cu–In": 2.79, "Ti–Zn": 2.79}, "neighbours": {"Ti": "4 Zn at 2.79 Å, 4 Cu at 2.83 Å and 4 In at 2.87 Å [cuboctahedron]", "Cu": "4 In at 2.79 Å, 4 Ti at 2.83 Å and 4 Zn at 2.87 Å [cuboctahedron]", "Zn": "4 Ti at 2.79 Å, 4 In at 2.83 Å and 4 Cu at 2.87 Å [cuboctahedron]", "In": "4 Cu at 2.79 Å, 4 Zn at 2.83 Å and 4 Ti at 2.87 Å [cuboctahedron]"}, "shortest_distances_of_other_pairs_Å": {"Ti–Ti": 3.89, "Cu–Cu": 3.89, "Zn–Zn": 3.89, "In–In": 3.89}, "lowest_mixture_of_other_formulas": [{"formula": "Ti2In5", "space_group": "P4/mbm", "share_of_atoms": 0.35, "formation_energy_eV_per_atom": -0.251, "structure_is_from": "the Materials Project"}, {"formula": "TiCu2Zn", "space_group": "Fm-3m", "share_of_atoms": 0.32, "formation_energy_eV_per_atom": -0.19, "structure_is_from": "the Materials Project"}, {"formula": "TiZn2", "space_group": "P6_3/mmc", "share_of_atoms": 0.21, "formation_energy_eV_per_atom": -0.29, "structure_is_from": "the Materials Project"}, {"formula": "Cu3Zn", "space_group": "Pm-3m", "share_of_atoms": 0.12, "formation_energy_eV_per_atom": -0.076, "structure_is_by_analogy": true}], "energy_above_that_mixture_meV_per_atom": 90}, "structure": {"cell": {"a": 4.011, "b": 3.889, "c": 4.102}, "sites": [["Ti", "1a", 0, 0, 0], ["Cu", "1g", 0, 0.5, 0.5], ["Zn", "1f", 0.5, 0.5, 0], ["In", "1d", 0.5, 0, 0.5]], "relaxed_in": "r²SCAN", "before_relaxation": {"source": "a calculated one from the Alexandria database", "space_group": "Pmmm", "cell": {"a": 3.902, "b": 4.066, "c": 4.143}, "sites": [["Ti", "1a", 0, 0, 0], ["Cu", "1g", 0, 0.5, 0.5], ["Zn", "1f", 0.5, 0.5, 0], ["In", "1d", 0.5, 0, 0.5]]}}, "notes_on_the_results": {"notes": ["The formation energy is relative to ω-Ti (lower in r²SCAN than its usual form), fcc Cu, hcp Zn and tetragonal In.", "Only some starts reach its moments, and DFT often gives such a metal moments that the real one lacks, so this one's may not be real."]}, "run_times": {"relaxation_and_ground_state": ["The learned potential PET-MAD, first guess at the structure, which DFT may not use (4 atoms): 10 s on 4 vCPUs (Intel Xeon).", "r²SCAN single point, 16 runs: from 4 s (4 atoms, 490 k-points, light settings) to 22 s (8 atoms, 245 k-points, spin-polarised, light settings) on 4 vCPUs, summing to 2.8 min.", "r²SCAN single point (8 atoms, 9×9×9 k-mesh, spin-polarised): 9 s on 16 vCPUs (AMD EPYC).", "r²SCAN relaxation, 7 runs: from 9 s to 19 s (both of those: 4 atoms, 588 k-points, spin-polarised, 6 steps) on 16 vCPUs (AMD EPYC), summing to 89 s.", "r²SCAN single point with band energies (8 atoms, 9×9×9 k-mesh, bands at 280 k-points, spin-polarised): 15 s on 16 vCPUs (AMD EPYC).", "Together these used 42 vCPU-minutes."]}}